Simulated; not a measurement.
{"formula": "Ba2CuTeO6", "space_group": "C2/m", "property": "the optical frequencies, with the atoms that move in each", "method": {"name": "lattice dynamics at Γ, starting from the crystal as relaxed in LAK", "program": "VASP 6.6.1", "run_in": "LAK", "as_run": ["VASP calculated the vibrations at Γ from displacements in LAK, for the relaxed crystal, in its magnetic order and averaged over that order's domains."], "in_general": "The harmonic frequencies at the zone centre of the primitive cell are calculated in the ground state's own method and magnetic order, for a metal or an insulator. They leave out the longitudinal shift, anharmonicity and the rest of the zone, so they can't show that a crystal is stable. Against 15 or more crystals' measurements, r²SCAN's and HSE06's highest frequency was typically 2 or 3% off, more if soft. Our DFT code gives the force constants, or VASP the forces on displaced atoms, from which our own scripts take them. The scripts impose the crystal's symmetry and the acoustic sum rule, and find the modes."}, "notes": ["VASP calculated the vibrations at Γ from displacements in LAK, for the relaxed crystal, in its magnetic order and averaged over that order's domains."], "structure": {"cell": {"a": 10.44, "b": 5.766, "c": 10.217, "beta": 107.58}, "sites": [["Ba", "4i", 0.1302, 0, 0.3826], ["Ba", "4i", 0.2832, 0, 0.8506], ["Cu", "4i", 0.4077, 0, 0.2137], ["Te", "2a", 0, 0, 0], ["Te", "2d", 0, 0.5, 0.5], ["O", "4i", 0.1708, 0, 0.1381], ["O", "4i", 0.3638, 0, 0.5925], ["O", "8j", 0.0676, 0.2402, 0.9027], ["O", "8j", 0.0988, 0.2731, 0.6324]], "relaxed_in": "LAK", "starting_structure": "a calculated one from the Open Quantum Materials Database"}, "values": {"lowest_optical_vibration_at_Γ_in_cm⁻¹": 54, "highest_vibration_at_Γ_without_the_longitudinal_shift_in_cm⁻¹": 712}, "notes_on_the_results": {"notes": ["Optical vibrations at Γ in cm⁻¹, each with the element that has the largest share of its kinetic energy: 54 (81% O), 59 (52% Ba), 63 (46% Ba), 65 (63% Ba), 87 (77% Ba), 90 (94% Ba), 91 (72% O), 92 (79% Ba), 102 (66% Ba), 103 (73% Ba), 117 (98% Ba), 118 (34% Ba), 123 (89% Ba), 127 (60% Ba), 134 (60% Cu), 138 (45% Cu), 144 (44% Ba), 146 (38% Te), 152 (35% O), 155 (74% O), 168 (93% O), 192 (57% O), 195 (67% Te), 200 (76% O), 236 (77% O), 245 (95% O), 248 (61% Cu), 250 (55% O), 254 (73% Cu), 265 (83% O), 288 (69% O), 317 (94% O), 337 (68% O), 350 (59% O), 352 (86% O), 356 (100% O), 364 (58% O), 369 (100% O), 391 (70% O), 394 (75% O), 397 (100% O), 399 (100% O), 408 (99% O), 454 (85% O), 480 (96% O), 558 (98% O), 572 (100% O), 583 (100% O), 583 (100% O), 594 (88% O), 611 (92% O), 612 (87% O), 642 (88% O), 648 (93% O), 678 (100% O), 704 (86% O), 712 (99% O). In a polar crystal these are the transverse frequencies.", "Each element's frequency in cm⁻¹, if one of its atoms moved in every primitive cell, all in step, with the other atoms held, as a root mean square over sites and directions: Ba 106, Cu 216, Te 309 and O 430. The root mean square of all the frequencies at Γ, with the three acoustic ones as zero, is 357 cm⁻¹."]}, "run_times": {"this_calculation": ["VASP, LAK forces in one displaced cell for Γ phonons, 66 runs (40 atoms, 24 k-points, spin-polarised): 18 to 49 min each on 16 vCPUs, summing to 30 h."]}}